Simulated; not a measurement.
{"formula": "Fe5Ga3", "space_group": "Cmmm", "property": "electric field gradients and quadrupole couplings", "method": {"name": "r²SCAN", "program": "dft", "known_error": "In our tests on 74 crystals, none a known magnet or with a U, 83 quadrupole couplings lay typically 10% from the measured ones, but small ones can be far off, and in four salts with nearly degenerate d orbitals Fe's Mössbauer splittings were mostly 1.6 to 3 times too large."}, "notes": ["The gradients are for atoms at rest. Vzz is the tensor's principal value of largest size. A coupling is the size of eQVzz/h, for the isotope's tabulated quadrupole moment Q (Stone, IAEA, INDC(NDS)-0833, 2021). A site's number counts its element's sites in the structure's order.", "The gradients are those of the magnetic state, whose order, uneven filling of the orbitals or slight distortion can give a site a gradient or an asymmetry that the structure's symmetry forbids. Where it makes a site's atoms differ, the largest is given. An NQR line leaves out the hyperfine field of that order, which would split it.", "The remaining notes are on the crystal's structure and ground state.", "r²SCAN puts the magnetic metals Cr, Fe and Co too low in energy beside many of their compounds, so one that has been made can seem unstable, most of all where that element is among its competing phases.", "r²SCAN can give a metal moments that are too large, or that the real one lacks, and can choose the wrong order."], "caution": "Some of these results are doubtful; see the notes after them.", "values": {"sites": {"Fe1": {"Vzz_1e21_V_per_m2": -5.02, "asymmetry": 0.41}, "Fe2": {"Vzz_1e21_V_per_m2": -5.24, "asymmetry": 0.73}, "Fe3": {"Vzz_1e21_V_per_m2": -2.28, "asymmetry": 0.81}, "Ga1": {"Vzz_1e21_V_per_m2": -6.45, "asymmetry": 0.14, "Vzz_axis": "along a", "isotope": "69Ga", "quadrupole_coupling_size_MHz": 26.7, "highest_NQR_line_MHz": 13.4}, "Ga2": {"Vzz_1e21_V_per_m2": -3.08, "asymmetry": 0.32, "Vzz_axis": "along a", "isotope": "69Ga", "quadrupole_coupling_size_MHz": 12.7, "highest_NQR_line_MHz": 6.47}}}, "structure": {"cell": {"a": 7.571, "b": 7.738, "c": 3.471}, "sites": [["Fe", "2a", 0, 0, 0], ["Fe", "4e", 0.25, 0.25, 0], ["Fe", "4h", 0.2499, 0, 0.5], ["Ga", "2b", 0.5, 0, 0], ["Ga", "4j", 0, 0.2368, 0.5]], "relaxed_in": "r²SCAN", "starting_structure": "a calculated one from the Alexandria database"}, "ground_state": {"method": "r²SCAN", "program": "dft", "energy_above_hull_meV_per_atom": 27, "magnetic_order": "ferromagnetic"}, "notes_on_the_results": {"notes": ["By Löwdin's projections, Ga1's p orbital along the axis of Vzz holds 1.06 electrons, and the two across it 0.78 each on average; Ga2's p orbital along the axis of Vzz holds 1.01 electrons, and the two across it 0.87 each on average. These counts move charge from anions to cations, so they compare only between sites with like neighbours, and to about 0.03 electron. In our tests such counts followed large changes of a gradient, but not always those of about 10%.", "At Fe1, Fe2 and Fe3, a coarser mesh of k-points may change the gradient by up to a quarter, or by 0.04 × 10²¹ V/m² where it is small.", "Where the asymmetry is near 1, Vzz's sign and axis say little."]}, "run_times": {"this_property": ["r²SCAN single point with electric field gradients, 2 runs (8 atoms, spin-polarised): 54 s (1,872 k-points) and 1.8 min (3,872 k-points) on 16 vCPUs (AMD EPYC).", "r²SCAN single point (8 atoms, 900 k-points, spin-polarised): 27 s on 16 vCPUs (AMD EPYC).", "Together these used 50 vCPU-minutes."]}}